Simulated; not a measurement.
{"formula": "Ag3CoF6", "space_group": "P2_1/c", "property": "magnetic ground state among collinear orders", "method": {"name": "r²SCAN+U (U = 2.3 eV on Co)", "program": "dft", "known_error": "On oxides and halides with a U in our tests, it told rightly whether a magnet has a net moment or is an antiferromagnet in 158 of 184, missed measured ordered moments by 0.3 μB on average, and gave an order to 10 of 11 that really have none. Its competing phases and elements may have used one too. Put on one zero, their energies agreed within 0.13 meV per atom in nine of ten, but about one magnetic run in fifty ended in another state."}, "notes": ["The moments are spins alone, and a site's is that within a sphere whose radius is about 0.4 of its atom's shortest bond.", "A label such as F1 counts that element's sites, in the structure's order.", "In our tests on five chlorides and bromides, the gap in r²SCAN with a U was up to 1.5 eV too narrow. We have tested no fluoride, whose gap may be several eV too narrow."], "caution": "Some of these results are doubtful; see the notes after them.", "structure": {"cell": {"a": 5.738, "b": 6.019, "c": 9.351, "beta": 122.15}, "sites": [["Ag", "2a", 0, 0, 0], ["Ag", "4e", 0.2105, 0.0744, 0.7453], ["Co", "2d", 0.5, 0, 0.5], ["F", "4e", 0.1661, 0.1605, 0.4464], ["F", "4e", 0.2959, 0.7355, 0.436], ["F", "4e", 0.4027, 0.0499, 0.2685]], "relaxed_in": "r²SCAN+U (U = 2.3 eV on Co)", "starting_structure": "a calculated one from the Alexandria database"}, "values": {"magnetic_order": "antiferromagnetic", "kind_of_order_is_decided_in_this_method": true, "net_moment_μB_per_formula_unit": 0.0, "site_moments_μB": {"Co": [3.08, -3.08], "F1": [0.08, -0.08], "F2": [0.13, -0.13], "F3": [0.08, -0.08]}, "list_of_orders": [{"order": "the ground state's order (spins opposed in all of the Co–Co pairs at 5.56 Å and none at 5.74 Å)", "energy_meV_per_magnetic_atom": -3.8}, {"order": "spins opposed in half of the Co–Co pairs at 5.56 Å and none at 5.74 Å", "energy_meV_per_magnetic_atom": -3.3}, {"order": "spins opposed in half of the Co–Co pairs at 5.56 Å and all at 5.74 Å", "energy_meV_per_magnetic_atom": -3.3}, {"order": "spins opposed in all of the Co–Co pairs at 5.56 Å and all at 5.74 Å", "energy_meV_per_magnetic_atom": -3.1}, {"order": "parallel spins", "energy_meV_per_magnetic_atom": 0}]}, "ground_state": {"method": "r²SCAN+U", "program": "dft", "energy_above_hull_meV_per_atom": 0}, "notes_on_the_results": {"notes": ["By their coarse meshes of k-points, the list's energies can be several meV off.", "Spins are opposed in all of the Co–Co pairs at 5.56 Å and in none at 5.74 Å. The spins form alternating (001) layers, 4.0 Å apart.", "This is the lowest state found from 17 collinear starts. The list's distances and energies, per Co, are from rougher runs with fewer k-points, on one structure close to the final one. With the two compared states relaxed and with the full k-points, this state lies 3.7 meV per Co below parallel spins. The list leaves out further states, from −2.9 up.", "The electrons with a U may settle in several states, and this is the lowest that a search found in this cell."]}}